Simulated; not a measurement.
{"formula": "NaUGeO5", "space_group": "C2/c", "property": "orbital make-up of the electronic states", "method": {"name": "r²SCAN+U (U = 1 eV on uranium), with Löwdin's projections of the states", "program": "dft", "known_error": "We haven't tested it with a U on an f shell, and without a U another choice of orbitals often changes a share by 10 to 60% of itself, and typically moves a centre by 0.1 eV, or by 0.3 for an early metal's d and 0.7 for a metal's p."}, "notes": ["The DFT code projects the states on free atoms' orbitals, made orthogonal by Löwdin's method, and our own script averages over energy, so counts and shares are approximate.", "A shell's centre is the mean energy of the middle 80% of its filled states, over all its element's atoms, and its marks are the means around their 10% and 90% points. Its count includes its share of the bonds, so a formally empty shell has one too.", "What a shell has below the lowest energy that is counted, as in the 2s bands of N, O and F, is left out, so its count can be short.", "Energies are from the valence-band top, and states are counted down to −12 eV, or −17 for Ge 4s. A shell may have gaps between its marks, so its centre is a mean and needn't be a level. Weight in a distant band can pull a mark far out, and the centre too.", "The U lowers the filled states of the shell that it acts on and raises the empty ones, so these figures depend on its size.", "In reality the 5f states of U are much changed by spin–orbit coupling and by correlation, which are left out, so their figures are only a rough guide.", "The shares of the highest filled and the lowest empty state are means over any states that are degenerate with them. Those within 0.3 eV can differ, since a flatter band nearby can outweigh that state.", "The rest of the states lies in shells that aren't named, such as most elements' outer s, or in no orbital, as between the atoms. Most metals' empty p shells aren't projected on, so their neighbours' counts and shares take in part of that weight.", "The d shell of U is wide enough to take in part of the neighbours' states, so its weight in the filled states can be too high.", "The remaining notes are on the crystal's structure and ground state.", "The ground state's moments on uranium are the spins alone, without the orbital moments that spin–orbit coupling brings. The real moments on uranium, and their order, may be quite different, or they may vanish.", "In our tests on UO₂, CeO₂ and CeF₃, the gap in r²SCAN+U was about 1 to 3 eV too narrow (against the measured gaps in Chen and Kaltsoyannis, J. Phys. Chem. C 126, 11426, 2022; Lukens et al., Chemical Science, 2023; and Itoh et al., Journal of Luminescence, 2009).", "With spin–orbit coupling a gap in r²SCAN+U is usually too narrow, so it needn't be nearer the real one than the gap without.", "r²SCAN+U can choose the wrong magnetic order, or give one to a crystal that really has none."], "caution": "The crystal's structure or ground state is in some doubt; see the notes after the results.", "values": {"filled_shells": {"U 6d": {"electrons_per_atom": 1.6, "centre_eV": -3.95, "lower_mark_eV": -5.8, "upper_mark_eV": -2.6}, "U 5f": {"electrons_per_atom": 2.5, "centre_eV": -1.53, "lower_mark_eV": -3.8, "upper_mark_eV": 0.0}, "Ge 4s": {"electrons_per_atom": 0.6, "centre_eV": -7.94, "lower_mark_eV": -14.3, "upper_mark_eV": -6.8}, "Ge 4p": {"electrons_per_atom": 0.9, "centre_eV": -4.68, "lower_mark_eV": -5.3, "upper_mark_eV": -3.1}, "O 2p": {"electrons_per_atom": 4.8, "centre_eV": -2.96, "lower_mark_eV": -5.3, "upper_mark_eV": -1.6}}, "shares_within_0.3_eV_of_the_valence_band_top_percent": {"U 5f": 99, "O 2p": 1}, "shares_within_0.3_eV_of_the_conduction_band_bottom_percent": {"U 5f": 89, "O 2p": 5, "Ge 4s": 1, "U 6d": 1, "Ge 4p": 1, "the rest": 3}, "shares_of_the_highest_filled_state_percent": {"U 5f": 99, "O 2p": 1}, "shares_of_the_lowest_empty_state_percent": {"U 5f": 87, "Ge 4s": 5, "O 2p": 2, "Ge 4p": 1, "the rest": 5}}, "structure": {"cell": {"a": 7.099, "b": 9.297, "c": 7.845, "beta": 114.08}, "sites": [["Na", "4e", 0, 0.334, 0.25], ["U", "4a", 0, 0, 0], ["Ge", "4e", 0, 0.68, 0.25], ["O", "4e", 0, 0.0819, 0.25], ["O", "8f", 0.107, 0.2101, 0.6303], ["O", "8f", 0.1814, 0.4365, 0.9086]], "relaxed_in": "r²SCAN+U (U = 1 eV on uranium)", "starting_structure": "a calculated one from the Alexandria database"}, "ground_state": {"method": "r²SCAN+U", "program": "dft", "energy_above_hull_meV_per_atom": 0, "magnetic_order": "antiferromagnetic"}, "notes_on_the_results": {"notes": ["The remaining notes are on the crystal's structure and ground state.", "The electrons with a U may settle in several states, and this is the lowest that a search found in this cell."]}, "run_times": {"this_property": ["r²SCAN+U single point with density of states (16 atoms, 100 k-points, 968-point k-mesh for the density of states, spin-polarised): 3.5 min on 16 vCPUs (Intel Xeon)."]}}